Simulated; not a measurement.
{"formula": "CoRhTeO6", "space_group": "P-31c", "property": "relaxed structure and formation energy", "method": {"name": "r²SCAN+U (U = 2.3 eV on Co)", "program": "dft", "known_error": "On oxides and halides with a U in our tests, it missed measured formation enthalpies by 0.03 eV per atom and volumes by 1% on average. Its competing phases and elements may have used any of our builds. Put on one zero, their energies agreed within 0.13 meV per atom in nine of ten, but about one magnetic run in fifty ended in another state."}, "notes": ["A learned potential took the relaxation's first steps, and DFT finished it. No distortion of lower symmetry was looked for, except any that an order of spins or orbitals brings, so the crystal may be unstable against one.", "The values with spin–orbit coupling rest on a further run, with no atom moved and the spins started along c. All the others leave it out.", "The hull is built from a list of measured and predicted phases of these elements, in the same method. Most of those were relaxed by a learned potential and then loosely by DFT, which in a few left the potential's cell as it was.", "The energies of the metals with a U, and of O₂, F₂ and Cl₂, each have a shift that is fitted to measured formation enthalpies.", "The states at the Fermi level are averaged over about 0.1 eV.", "The formation energy is relative to Co's fitted energy, fcc Rh, trigonal Te and O₂'s fitted energy.", "Our list of phases has no other structure of this formula, so none was compared.", "The magnetic orders were compared without spin–orbit coupling, which is strong on Rh, and can change which is lowest.", "r²SCAN+U can choose the wrong magnetic order, or give one to a crystal that really has none."], "caution": "Some of these results are doubtful; see the notes after them.", "values": {"formation_energy_eV_per_atom": -1.126, "energy_above_hull_meV_per_atom": 64, "band_gap_eV": 0.0, "states_at_fermi_level_per_eV_per_atom": 0.43, "unenhanced_sommerfeld_coefficient_mJ_per_K2_per_mol_of_atoms": 1.0, "density_g_per_cm3": 6.44, "volume_Å3_per_atom": 11.04, "magnetic_order": "ferromagnetic", "kind_of_order_is_decided_in_this_method": false, "net_moment_μB_per_formula_unit": 4.0, "formation_energy_with_spin_orbit_eV_per_atom": -1.12, "band_gap_with_spin_orbit_eV": 0.0, "states_at_fermi_level_with_spin_orbit_per_eV_per_atom": 0.43, "dimensions_of_bonding": 3, "is_polar": false, "nearest_neighbours_Å": {"Te–O": 1.94, "Rh–O": 1.99, "Co–O": 2.12}, "neighbours": {"Co": "6 O at 2.12 Å [CoO₆ octahedron, angles 87 to 93°]", "Rh": "6 O at 1.99 Å [RhO₆ octahedron, angles 82 to 95°]", "Te": "6 O at 1.94 Å [TeO₆ octahedron, angles 84 to 94°]", "O": "1 Te at 1.94 Å, 1 Rh at 1.99 Å and 1 Co at 2.12 Å"}, "shortest_distances_of_other_pairs_Å": {"Co–Rh": 3.68}, "lowest_mixture_of_other_formulas": [{"formula": "CoTeO4", "space_group": "P2_1/c", "share_of_atoms": 0.667, "formation_energy_eV_per_atom": -1.258, "structure_is_from": "the Materials Project"}, {"formula": "RhO2", "space_group": "P4_2/mnm", "share_of_atoms": 0.333, "formation_energy_eV_per_atom": -1.055, "structure_is_from": "the Materials Project"}], "energy_above_that_mixture_meV_per_atom": 64}, "structure": {"cell": {"a": 5.115, "c": 8.774}, "sites": [["Co", "2b", 0, 0, 0], ["Rh", "2c", "1/3", "2/3", 0.25], ["Te", "2d", "2/3", "1/3", 0.25], ["O", "12i", 0.0064, 0.3516, 0.6313]], "relaxed_in": "r²SCAN+U (U = 2.3 eV on Co)", "before_relaxation": {"source": "a calculated one from the Alexandria database", "space_group": "P-31c", "cell": {"a": 5.179, "c": 8.89}, "sites": [["Co", "2b", 0, 0, 0], ["Rh", "2c", "1/3", "2/3", 0.25], ["Te", "2d", "2/3", "1/3", 0.25], ["O", "12i", 0.0053, 0.3505, 0.6308]]}}, "notes_on_the_results": {"notes": ["Through its 6 O, Co shares corners with 6 Rh and 6 Te. Through its 6 O, Rh shares edges with 3 Te, and corners with 6 Co. Through its 6 O, Te shares edges with 3 Rh, and corners with 6 Co.", "The magnetic order is undecided, since the lowest states are too close to rank with confidence.", "Occupations of the d shells' natural orbitals, out of 1 for each spin, with U = 2.3 eV on Co: Co, majority 1.00 × 3, 0.99 × 2 and minority 0.97 × 2, 0.10 × 2, 0.05.", "The electrons with a U may settle in several states, and this is the lowest that a search found in this cell.", "The crystal comes out as a metal with its U, which suits insulators: a U favours moments, and an order of charges or orbitals that would open a gap can be missed."]}, "run_times": {"relaxation_and_ground_state": ["The learned potential PET-OMat, first guess at the structure, which DFT may not use (18 atoms): 8 s on 4 vCPUs (AMD EPYC).", "r²SCAN+U single point, 7 runs (18 atoms): from 13 s (48 k-points, spin-polarised) to 25 s (144 k-points, spin-polarised, light settings) on 4 vCPUs (AMD EPYC), summing to 1.9 min.", "r²SCAN+U single point, 25 runs (spin-polarised): from 10 s (18 atoms, 196 k-points, light settings) to 2.7 min (18 atoms, 600 k-points) on 16 vCPUs, summing to 15 min.", "r²SCAN+U search for the lowest filling of the orbitals, 2 runs (18 atoms, 18 k-points, spin-polarised, light settings): 19 s to 1.9 min each on 4 vCPUs (AMD EPYC).", "r²SCAN+U relaxation, 6 runs (spin-polarised): from 25 s (18 atoms, 320 k-points, 6 steps) to 60 s (18 atoms, 432 k-points, 3 steps) on 16 vCPUs (AMD EPYC), summing to 4.7 min.", "r²SCAN+U single point with band energies, 3 runs (18 atoms, 432 k-points, spin-polarised): from 27 s (bands at 15 k-points) to 59 s (bands at 294 k-points) on 16 vCPUs (AMD EPYC), summing to 2.0 min.", "r²SCAN+U single point with density of states (18 atoms, 108 k-points, 864-point k-mesh for the density of states, spin-polarised): 28 s on 16 vCPUs (AMD EPYC).", "r²SCAN+U+SOC single point with density of states (18 atoms, 108 k-points, 864-point k-mesh for the density of states): 9.0 min on 16 vCPUs (AMD EPYC).", "Together these used 8.6 vCPU-hours."]}}